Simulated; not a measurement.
{"formula": "SrTiIrO6", "space_group": "P312", "property": "dielectric response", "method": {"name": "r²SCAN finite displacements for the vibrations and the Born charges, by forces and Berry phases, and HSE06 perturbation theory for the electronic permittivity, at 0 K, in its magnetic order and averaged over that order's domains", "program": "dft", "known_error": "In our tests of this method on magnetic insulators in which HSE06 gave a value, most of them with a U, the electronic permittivity was typically 5% from the measured one (12 crystals, whose mean errors reached 10%), and the static one typically 7% (15, many measured at room temperature, whose mean errors reached 21%), but no tested crystal had a moment on a 4d or 5d metal."}, "notes": ["Perturbation theory here doesn't take r²SCAN with spin, so the electronic permittivity is HSE06's, on the same structure.", "The indices and the reflectance, at normal incidence, hold well below the gap and above the vibrations, and the polarisability is by Clausius and Mossotti's relation. A single permittivity is a mean over directions, and the single index and the reflectance follow from the mean electronic permittivity. The principal indices are listed lowest first, and the birefringence is their spread.", "Tensors have x along a and y in the plane of a and b, and a Born tensor is that of the atom at its site's listed position, with a row for each direction of the field.", "The listed frequencies are harmonic, at Γ and transverse, with each degenerate set given once. Stability away from Γ wasn't calculated.", "The static permittivity is for a cell that keeps its shape, so it leaves out any part from a piezoelectric strain.", "The values leave out spin–orbit coupling.", "The remaining notes are on the crystal's structure and ground state.", "With spin–orbit coupling a gap in r²SCAN is usually too narrow, so it needn't be nearer the real one than the gap without.", "The magnetic orders were compared without spin–orbit coupling, which is strong on Ir, and can change which is lowest.", "r²SCAN can choose the wrong magnetic order, or give one to a crystal that really has none."], "caution": "Some of these results are doubtful; see the notes after them.", "values": {"static_permittivity": 26.3, "electronic_permittivity": 5.26, "ionic_permittivity": 21.1, "refractive_index": 2.29, "principal_refractive_indices": [1.858, 2.484, 2.484], "birefringence": 0.626, "reflectance_below_the_gap": 0.154, "electronic_polarisability_Å3_per_formula_unit": 17.3, "static_permittivity_tensor": [[35.3, 0, 0], [0, 35.3, 0], [0, 0, 8.43]], "electronic_permittivity_tensor": [[6.17, 0, 0], [0, 6.17, 0], [0, 0, 3.45]], "born_charges_e": [{"site": "Sr", "mean": 2.87, "tensor": [[2.47, 0, 0], [0, 2.47, 0], [0, 0, 3.67]]}, {"site": "Ti", "mean": 5.77, "tensor": [[7.97, 0, 0], [0, 7.97, 0], [0, 0, 1.36]]}, {"site": "Ir", "mean": 6.09, "tensor": [[7.45, 0, 0], [0, 7.45, 0], [0, 0, 3.35]]}, {"site": "O", "mean": -2.45, "tensor": [[-1.45, 0.11, 0.51], [-0.09, -4.52, 0.02], [0.55, 0.33, -1.4]]}], "infrared_active_frequencies_cm-1": [9, 123, 136, 200, 244, 251, 302, 398, 435, 466, 570, 613, 638], "permittivity_that_each_adds": [0.02, 2.01, 1.2, 0.55, 0.07, 12.5, 0.0, 3.97, 0.07, 0.11, 0.18, 0.3, 0.07], "other_optical_frequencies_cm-1": [286, 647, 715], "highest_polar_longitudinal_frequency_cm-1": 725}, "structure": {"cell": {"a": 5.158, "c": 5.371}, "sites": [["Sr", "1a", 0, 0, 0], ["Ti", "1d", "1/3", "2/3", 0.5], ["Ir", "1f", "2/3", "1/3", 0.5], ["O", "6l", 0.3787, 0.0051, 0.6996]], "relaxed_in": "r²SCAN", "starting_structure": "a calculated one from the Alexandria database"}, "ground_state": {"method": "r²SCAN", "program": "dft", "energy_above_hull_meV_per_atom": 39, "magnetic_order": "antiferromagnetic", "kind_of_order_is_decided_in_this_method": false}, "notes_on_the_results": {"notes": ["Of the 21.1 that the ions add to the mean permittivity, 12.5 comes from the vibration at 251 cm⁻¹ (kinetic energy 53% O and 46% Ti), 3.97 from that at 398 cm⁻¹ (92% O) and 2.01 from that at 123 cm⁻¹ (78% Sr and 13% Ir). The polar vibrations' mean frequency, weighted by what each adds and taken over inverse squares, is 219 cm⁻¹. That leaves out those under 123 cm⁻¹, which together add only 0.02.", "The lowest optical vibration's kinetic energy is 66% Ti and 30% Ir, and the highest one's 100% O.", "The lowest frequency is too near zero to tell whether the crystal would distort, since for such a vibration a real one under 20 cm⁻¹ can't be told from an imaginary one.", "Where the gap without exact exchange is narrow or closed, as it is here, HSE06's electronic permittivity can be far off.", "For comparison, the crystal was relaxed again and calculated wholly in PBEsol, with a U of 2.5 eV on Ir. Its volume there is 1.1% smaller. Its gap on the k-mesh is then 0.76 eV. That gives a mean electronic permittivity of 7.84 and a static one of 27.9, with the lowest vibration at 53 cm⁻¹. That relaxation, and any run in PBEsol with phonons or Berry phases, count in this record's times, but not in its values.", "The remaining notes are on the crystal's structure and ground state.", "The magnetic order is undecided, since the states that were compared may fill their orbitals differently.", "Without a U, the gap in r²SCAN of a compound with moments on an open d shell can be several times too narrow."]}, "run_times": {"this_property": ["r²SCAN finite-difference Γ-point phonons with their ground state (18 atoms, 96 k-points, spin-polarised): 7.7 min on 16 vCPUs (Intel Xeon).", "r²SCAN single point with Berry-phase polarisation, 28 runs (18 atoms, 175 k-points, spin-polarised): 28 s to 1.8 min each on 16 vCPUs, summing to 22 min.", "HSE06 single point (18 atoms, 36 k-points, spin-polarised): 46 s on 16 vCPUs (Intel Xeon).", "HSE06 DFPT permittivity and Born charges with their ground state (18 atoms, 36 k-points, further k-points of its own for the field's response, spin-polarised): 3.4 min on 32 vCPUs (AMD EPYC).", "PBEsol+U single point (18 atoms, 36 k-points, spin-polarised): 15 s on 4 vCPUs (AMD EPYC).", "PBEsol+U single point, 2 runs (18 atoms, spin-polarised): 14 s (175 k-points) and 18 s (192 k-points) on 16 vCPUs (AMD EPYC).", "PBEsol+U relaxation (18 atoms, 90 k-points, spin-polarised, 5 steps): 22 s on 16 vCPUs (AMD EPYC).", "PBEsol+U single point with band energies, 2 runs (18 atoms, 175 k-points, spin-polarised): 16 s (bands at 16 k-points) and 40 s (bands at 162 k-points) on 16 vCPUs (AMD EPYC).", "PBEsol+U DFPT Γ-point phonons, permittivity and Born charges with their ground state (18 atoms, 175 k-points, further k-points of its own for the field's response, spin-polarised): 4.0 min on 16 vCPUs (Intel Xeon).", "Together these used 12 vCPU-hours."]}}